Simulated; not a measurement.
{"material": "amorphous SiO₂/largely crystalline HfO₂ with an oxide layer of 50% B and 50% Sr", "family": "dipole layers between amorphous silica and largely crystalline hafnia", "design": {"dopant": "B", "codopant": "Sr", "share": 50}, "added_cations_1e14_per_cm2": {"B": 3.63, "Sr": 3.63}, "method": "Learned potentials made this structure. NEP89 quenched the two films, and PET-MAD relaxed them, and then, with every mass set to 25 u, melted the middle of the stack at 5000 K, held it at 3200 K for 4.5 ps, cooled it to 1400 K in 9 ps and then to 100 K, and relaxed it. r²SCAN at 500 eV (PAW, Γ point, dipole correction) then relaxed it for up to 12 steps, towards 0.12 eV/Å. Atoms tagged 0 stayed where the potentials put them, and those tagged 2 moved as one body. The undoped stacks' and crystalline oxides' values were calculated beforehand in the DFT code, with the same PAW files. A threshold shift is the vacuum step of a blank, which is the same stack with a layer of HfO₂, less this stack's.", "check_against_measurements": "This method missed its check: for six elements, differences between mean shifts were 0.32 V off, where 0.25 was allowed and predicting no change gives 0.44. That supports a large change's direction, and not its size. The other quantities are unchecked. No measured shift was compared for B. Measured with Sr alone, in other stacks: the most negative of five caps of unknown dose (Kirsch et al., Applied Physics Letters, 2008), whose shifts were 0.25 to 0.6 V in size (Sivasubramani et al., VLSI Symposium 2007).", "limits": "There is no silicon channel, gate metal or fixed charge, and the layer was put at the interface by hand. The potentials have no explicit long-range electrostatics. PET-MAD's energies favour large dipoles more than r²SCAN's do, so it probably exaggerates differences between layers. The slab's free faces can set its gap. The melt's height is fixed by an assumed volume for each oxide, which the added thickness mostly repeats.", "note": "This is one small glass. Its step scatters from glass to glass by 0.6 to 1.2 V, depending on the layer, so only the mean of many is a prediction. A state's shares are as the DFT code divides it among the atoms, and another division would give other shares.", "zero_of_the_shifts": "The blank only adds HfO₂ to HfO₂, which should shift nothing, yet its vacuum step lies 0.26 ± 0.05 V from that of the stack with no layer, for an unknown cause. So the zero of these shifts is unsure by about that much, and those from the blank were mostly more negative than the measured ones.", "threshold_shift_of_all_cells_V": {"mean": -0.779, "standard_error": 0.09, "cells": 127, "mean_from_the_stack_with_no_layer": -0.516}, "r2SCAN": {"vacuum_step_hafnia_less_silica_eV": -0.98, "slab_gap_eV": 4.198, "highest_filled_state_shares": {"Si": 0.02, "O": 0.94, "Hf": 0.04, "B": 0.0, "Sr": 0.0}, "lowest_empty_state_shares": {"Si": 0.0, "O": 0.4, "Hf": 0.6, "B": 0.0, "Sr": 0.0}, "threshold_shift_V": -0.439, "largest_force_left_eV_per_angstrom": 0.384, "dopants": {"B": {"effective_coordination_number": 2.98, "oxygen_bond_angstrom": 1.367, "share_of_its_oxygens_on_Si": 0.55, "share_of_its_oxygens_on_Hf": 0.36}, "Sr": {"effective_coordination_number": 5.12, "oxygen_bond_angstrom": 2.501, "share_of_its_oxygens_on_Si": 0.7, "share_of_its_oxygens_on_Hf": 0.35}}, "Si_O_Si_bridges": 42, "oxygens_on_one_Si": 13, "O_O_bonds": 0}, "structure_from_the_learned_potentials": {"cell_angstrom": [10.5, 10.5, 29.0], "elements": "Si O O Si Si Si Si O O Si Si O Si O O O O O O Si O O Si O O O O Si O Si O Si O O O O O O Si O O O Si O Si O Si Si O Si O Si Si O O Si O O O O O O O Si O Si O O O O O O O O O Hf Hf Hf O O O Hf O Hf O Hf O Hf Hf Hf O O O Hf O O Hf Hf O O Hf Hf O O O Hf O O Hf O O Hf O O O O O Hf Hf O O Hf O O Hf O O Hf Hf O O O O O O O O O O O Hf O O O B B Sr O Sr O Sr Sr O O O O O O B O O B", "tags": "000110000011010101110110011001011111011101001111100011011110010010101010121212222212222122112112112121211122111211212122112212222111211211211122111111111111111111", "positions_angstrom": [[0.76, 0.581, 6.002], [4.452, 4.374, 8.168], [8.65, 3.185, 6.891], [4.085, 3.168, 12.042], [8.976, 4.127, 10.636], [4.683, 7.5, 6.701], [5.706, 1.906, 6.094], [0.191, 9.733, 6.709], [2.17, 0.05, 5.35], [8.631, 1.666, 6.302], [7.382, 6.84, 10.869], [6.131, 7.014, 11.844], [9.533, 9.768, 7.851], [10.004, 3.904, 11.854], [4.379, 6.017, 6.089], [10.206, 7.731, 15.436], [1.183, 1.844, 6.927], [3.95, 9.861, 11.825], [9.847, 5.108, 14.401], [6.935, 10.237, 13.446], [5.341, 3.475, 5.83], [5.747, 10.133, 9.279], [7.147, 2.625, 12.267], [3.704, 10.429, 7.604], [3.813, 7.754, 8.057], [4.082, 7.674, 10.727], [9.766, 7.089, 12.831], [9.352, 4.511, 7.495], [2.787, 3.875, 6.191], [2.693, 4.693, 14.162], [4.206, 8.718, 5.711], [10.493, 3.891, 13.432], [10.133, 9.967, 9.341], [4.795, 5.204, 19.991], [10.294, 2.627, 14.39], [4.455, 7.959, 13.495], [7.197, 1.58, 5.552], [8.079, 5.406, 11.069], [3.21, 4.398, 9.267], [7.974, 2.814, 10.807], [8.646, 0.603, 7.544], [1.685, 0.261, 10.779], [1.56, 3.396, 7.139], [2.054, 3.38, 8.684], [3.114, 7.44, 9.47], [4.068, 4.122, 13.38], [9.523, 6.697, 14.381], [3.216, 0.628, 11.19], [3.683, 4.024, 10.745], [7.62, 7.162, 7.85], [9.89, 1.242, 5.309], [4.726, 0.668, 8.635], [4.901, 8.45, 11.954], [3.146, 1.868, 12.254], [8.622, 8.436, 7.847], [0.874, 9.474, 10.319], [7.008, 6.928, 9.309], [3.855, 1.313, 9.845], [5.598, 2.656, 11.824], [9.582, 4.357, 9.091], [0.354, 4.46, 6.86], [1.763, 8.363, 9.579], [4.675, 0.869, 5.375], [4.265, 4.461, 6.544], [8.525, 8.039, 11.049], [3.661, 10.243, 5.979], [2.604, 5.899, 9.38], [8.454, 5.859, 7.266], [1.532, 4.293, 13.131], [5.608, 1.663, 7.712], [5.728, 0.112, 14.462], [6.298, 7.531, 6.963], [7.097, 0.26, 18.83], [6.506, 1.629, 23.689], [7.578, 5.311, 19.41], [5.068, 1.628, 22.163], [0.81, 5.079, 18.28], [10.324, 5.123, 22.159], [6.18, 10.376, 21.876], [8.951, 5.122, 23.627], [3.654, 6.883, 21.684], [10.318, 1.627, 22.16], [2.838, 6.323, 14.041], [5.066, 8.629, 22.169], [3.652, 10.381, 21.681], [7.653, 10.376, 23.261], [8.912, 3.367, 21.676], [6.154, 8.921, 18.505], [7.656, 6.875, 23.261], [7.657, 3.372, 23.259], [9.501, 9.582, 17.612], [2.487, 4.138, 15.615], [3.695, 8.633, 23.641], [3.21, 3.331, 19.604], [7.155, 3.063, 18.441], [8.906, 6.877, 21.676], [3.127, 10.44, 19.533], [8.893, 10.277, 19.536], [1.254, 8.628, 23.688], [2.252, 8.527, 19.683], [2.403, 6.877, 23.266], [8.825, 3.505, 19.476], [6.189, 3.376, 21.868], [6.438, 4.858, 16.3], [9.608, 1.638, 19.879], [5.697, 1.649, 18.252], [0.94, 3.375, 21.868], [6.512, 5.124, 23.689], [0.852, 8.608, 18.169], [6.492, 9.504, 16.448], [4.582, 3.372, 18.052], [2.405, 3.375, 23.262], [4.59, 10.379, 18.112], [4.843, 8.501, 20.008], [0.932, 6.877, 21.875], [4.652, 6.851, 17.839], [0.93, 10.378, 21.875], [8.703, 6.962, 19.459], [2.401, 10.378, 23.265], [8.947, 8.627, 23.631], [7.967, 6.924, 14.827], [8.383, 8.531, 16.075], [3.696, 1.628, 23.637], [3.662, 3.374, 21.68], [5.996, 4.893, 18.142], [6.181, 6.878, 21.878], [1.26, 5.125, 23.688], [10.317, 8.628, 22.161], [5.072, 5.125, 22.164], [10.099, 5.094, 20.0], [9.784, 3.813, 17.741], [10.186, 8.682, 19.96], [8.903, 10.378, 21.674], [7.502, 7.514, 17.715], [4.781, 1.672, 20.062], [6.507, 8.626, 23.691], [1.789, 10.307, 17.852], [3.874, 7.609, 15.733], [1.254, 1.631, 23.69], [7.604, 8.617, 19.94], [3.487, 6.85, 19.647], [7.523, 1.06, 12.637], [3.7, 5.126, 23.633], [8.946, 1.622, 23.634], [3.584, 7.106, 16.956], [6.15, 0.173, 15.768], [1.418, 2.086, 16.248], [0.142, 8.891, 11.637], [8.182, 3.223, 15.744], [8.131, 9.654, 14.359], [7.676, 0.052, 10.297], [6.114, 5.608, 13.997], [6.331, 9.38, 12.208], [10.201, 6.833, 18.07], [7.426, 3.632, 13.448], [2.326, 6.976, 17.545], [1.865, 3.428, 18.115], [6.33, 1.399, 16.316], [9.643, 8.007, 11.864], [2.217, 5.278, 19.757], [2.236, 1.616, 19.928], [3.649, 7.342, 14.389]]}, "structure_after_r2SCAN": {"cell_angstrom": [10.5, 10.5, 29.0], "elements": "Si O O Si Si Si Si O O Si Si O Si O O O O O O Si O O Si O O O O Si O Si O Si O O O O O O Si O O O Si O Si O Si Si O Si O Si Si O O Si O O O O O O O Si O Si O O O O O O O O O Hf Hf Hf O O O Hf O Hf O Hf O Hf Hf Hf O O O Hf O O Hf Hf O O Hf Hf O O O Hf O O Hf O O Hf O O O O O Hf Hf O O Hf O O Hf O O Hf Hf O O O O O O O O O O O Hf O O O B B Sr O Sr O Sr Sr O O O O O O B O O B", "tags": "000110000011010101110110011001011111011101001111100011011110010010101010121212222212222122112112112121211122111211212122112212222111211211211122111111111111111111", "positions_angstrom": [[0.76, 0.581, 6.002], [4.452, 4.374, 8.168], [8.65, 3.185, 6.891], [4.306, 3.026, 11.889], [9.083, 4.243, 10.67], [4.683, 7.5, 6.701], [5.706, 1.906, 6.094], [0.191, 9.733, 6.709], [2.17, 0.05, 5.35], [8.631, 1.666, 6.302], [7.429, 6.914, 10.845], [6.2, 7.15, 11.832], [9.533, 9.768, 7.851], [10.155, 4.258, 11.869], [4.379, 6.017, 6.089], [10.21, 8.118, 15.462], [1.183, 1.844, 6.927], [3.834, 9.797, 11.631], [10.435, 5.459, 14.429], [6.898, 10.27, 13.272], [5.341, 3.475, 5.83], [5.733, 10.124, 9.266], [7.298, 2.591, 12.201], [3.704, 10.429, 7.604], [3.813, 7.754, 8.057], [4.12, 7.577, 10.707], [9.677, 7.281, 12.891], [9.352, 4.511, 7.495], [2.787, 3.875, 6.191], [3.075, 4.542, 14.002], [4.206, 8.718, 5.711], [10.748, 4.149, 13.415], [10.136, 9.964, 9.328], [4.387, 5.398, 19.746], [10.324, 2.907, 14.324], [4.492, 8.197, 13.456], [7.197, 1.58, 5.552], [8.068, 5.455, 11.067], [3.222, 4.386, 9.265], [8.235, 2.84, 10.843], [8.646, 0.603, 7.544], [1.635, 0.36, 10.696], [1.56, 3.396, 7.139], [2.054, 3.38, 8.684], [3.118, 7.416, 9.468], [4.407, 3.878, 13.259], [9.718, 6.912, 14.464], [3.184, 0.632, 11.094], [3.81, 3.987, 10.697], [7.62, 7.162, 7.85], [9.89, 1.242, 5.309], [4.726, 0.668, 8.635], [4.905, 8.5, 11.851], [3.276, 1.816, 12.193], [8.622, 8.436, 7.847], [0.886, 9.508, 10.305], [7.008, 6.94, 9.301], [3.836, 1.357, 9.784], [5.801, 2.479, 11.567], [9.582, 4.357, 9.091], [0.354, 4.46, 6.86], [1.793, 8.38, 9.61], [4.675, 0.869, 5.375], [4.265, 4.461, 6.544], [8.583, 8.101, 10.976], [3.661, 10.243, 5.979], [2.59, 5.878, 9.389], [8.454, 5.859, 7.266], [1.821, 4.276, 13.017], [5.608, 1.663, 7.712], [5.702, 0.33, 14.198], [6.298, 7.531, 6.963], [6.725, 0.5, 18.631], [6.076, 1.837, 23.413], [7.152, 5.493, 19.203], [4.638, 1.836, 21.887], [0.387, 5.315, 18.052], [9.894, 5.331, 21.883], [5.75, 10.585, 21.6], [8.521, 5.33, 23.351], [3.224, 7.091, 21.408], [9.888, 1.835, 21.884], [3.542, 6.104, 13.775], [4.636, 8.837, 21.893], [3.222, 10.589, 21.404], [7.224, 10.584, 22.985], [8.483, 3.576, 21.4], [5.793, 9.193, 18.291], [7.226, 7.084, 22.985], [7.227, 3.581, 22.983], [9.066, 9.774, 17.353], [2.83, 4.052, 15.453], [3.265, 8.841, 23.365], [2.815, 3.54, 19.309], [6.787, 3.249, 18.219], [8.476, 7.086, 21.4], [2.728, 10.576, 19.192], [8.537, 10.486, 19.291], [0.824, 8.836, 23.412], [1.84, 8.659, 19.258], [1.974, 7.086, 22.989], [8.415, 3.718, 19.253], [5.759, 3.584, 21.592], [6.241, 4.962, 16.086], [9.234, 1.846, 19.642], [5.33, 1.878, 18.011], [0.51, 3.583, 21.592], [6.082, 5.332, 23.413], [0.426, 8.762, 17.712], [6.256, 9.68, 16.224], [4.221, 3.577, 17.811], [1.975, 3.584, 22.986], [4.214, 10.602, 17.798], [4.409, 8.691, 19.686], [0.503, 7.086, 21.599], [4.108, 6.768, 17.476], [0.501, 10.587, 21.598], [8.267, 7.146, 19.251], [1.971, 10.587, 22.989], [8.517, 8.836, 23.355], [8.162, 6.774, 14.955], [8.072, 8.539, 15.998], [3.266, 1.836, 23.361], [3.232, 3.582, 21.404], [5.621, 5.114, 17.86], [5.751, 7.087, 21.601], [0.83, 5.333, 23.412], [9.888, 8.836, 21.885], [4.642, 5.333, 21.888], [9.669, 5.343, 19.764], [9.384, 4.037, 17.551], [9.791, 8.872, 19.665], [8.473, 10.586, 21.398], [6.953, 7.626, 17.535], [4.387, 1.861, 19.8], [6.077, 8.835, 23.415], [1.415, 10.445, 17.484], [3.257, 7.745, 15.458], [0.824, 1.839, 23.414], [7.216, 8.846, 19.702], [3.061, 6.994, 19.369], [7.712, 1.041, 12.588], [3.27, 5.335, 23.357], [8.516, 1.83, 23.358], [3.05, 7.101, 16.639], [5.979, 0.364, 15.541], [1.478, 2.155, 16.02], [0.18, 8.972, 11.65], [8.02, 3.279, 15.676], [7.934, 9.456, 14.18], [7.686, 0.182, 10.178], [6.206, 5.66, 13.806], [6.262, 9.542, 11.978], [9.651, 7.023, 17.769], [7.456, 3.642, 13.355], [1.793, 6.992, 17.231], [1.504, 3.739, 17.774], [6.08, 1.574, 16.116], [9.646, 8.124, 11.865], [1.783, 5.458, 19.557], [1.863, 1.788, 19.487], [3.723, 7.38, 14.213]]}, "run_times": ["melt and quench of 2 cells with the learned potential PET-MAD, 64 runs (162 atoms): 2,868 to 6,389 s each on 4 vCPUs (AMD EPYC).", "r²SCAN relaxation, 128 runs (162 atoms): 114 to 1,656 s each on 16 vCPUs (AMD EPYC, Intel Xeon).", "HSE06 single point, 4 runs (162 atoms): 556 to 766 s each on 16 vCPUs (AMD EPYC, Intel Xeon)."]}